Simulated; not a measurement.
{"formula": "Pd5Ga", "space_group": "Cmmm", "property": "Bader charges", "method": {"name": "r²SCAN, with Bader's analysis of the density", "program": "our DFT code", "known_error": "In our tests on over 100 crystals, our DFT code's and VASP's mean charges of an element differed by 0.01 e in the median, and by about 0.3 e at most, in perchlorates, where our DFT code's match a calculation with all the electrons."}, "notes": ["A Bader charge is not an oxidation state: in a salt it's usually smaller, and in an alloy it also counts how the atoms share the space.", "Our own script averages the atoms' charges, and gives any maximum of the density on a bond between two like atoms of a non-metal or metalloid to those atoms.", "Electrons between the atoms, as in an electride, count as an atom's unless the density has a maximum there."], "caution": "The crystal's structure or ground state is in some doubt; see the notes after the results.", "structure": {"cell": {"a": 3.897, "b": 11.354, "c": 3.991}, "sites": [["Pd", "2a", 0, 0, 0], ["Pd", "4i", 0, 0.3359, 0], ["Pd", "4j", 0, 0.1623, 0.5], ["Ga", "2c", 0.5, 0, 0.5]], "relaxed_in": "r²SCAN", "starting_structure": "a calculated one from the Alexandria database"}, "values": {"mean_charges_e": {"Pd": -0.14, "Ga": 0.72}, "mean_basin_volumes_Å3": {"Pd": 15.3, "Ga": 11.7}}, "ground_state": {"method": "r²SCAN", "program": "our DFT code", "energy_above_hull_meV_per_atom": 22, "magnetic_order": "none"}, "notes_on_the_results": {"notes": ["The remaining notes are on the crystal's structure and ground state.", "The crystal lies 22 meV per atom above another structure of this formula, one built by analogy with a form of Pd₅Al, in space group Pnma."]}, "run_times": {"this_property": ["Our DFT code, r²SCAN single point with Bader charges (6 atoms, 972 k-points): 44 s on 4 vCPUs (Intel Xeon)."]}}